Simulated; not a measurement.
{"material": "amorphous Si₇₆La₂₄ oxide", "nominal_atomic_percent": {"La": 8.33, "O": 65.28, "Si": 26.39}, "how_its_cells_were_made": "The learned potential PET-MAD-S 1.6 cooled 6 melts of about 98 atoms (starting temperature 3300 to 4400 K) at 73 to 96 K/ps, with its pressure corrected to DFT's, to 45% of their starting temperature, and then to 300 K in a few ps. VASP, in r²SCAN+rVV10 without spin, then relaxed each glass's atoms and volume at 0 K. Springs kept the hot anions from pairing. So fast a quench leaves more disorder than a real glass has, and the composition may really crystallise or unmix.", "cells": 6, "density": {"method": "The volume that VASP's r²SCAN+rVV10 gave after the learned potential's quench.", "known_error": "It was 4% from the measured density (root mean square) in 45 oxide glasses and dense films.", "g_per_cm3": 3.35}, "thermal_conductivity": {"method": "Calculated by the harmonic theory of Allen and Feldman, in r²SCAN+rVV10 without spin, by our plane-wave PAW DFT code. That relaxed each cell's atoms again at its volume, to 0.003 eV/Å, and found its force constants by perturbation theory, at 500 eV and Γ. They were interpolated to 4×4×4 wavevectors, with the long-ranged forces of the Born charges. A mode's diffusivity sums its couplings to the others by the heat flux, and we gave that sum's delta function a Gaussian's standard deviation of 1.4 meV, which is four spacings of the lower half of the modes. The modes have Bose–Einstein statistics, and the structure is frozen at every temperature. Anharmonicity, the long free paths of sound waves, any electrons' heat and a film's interfaces are left out.", "known_error": "It usually reads low, and it failed its check on films. For about 55 bulk oxide glasses at room temperature, it gave a median 0.8 of the measured value, and 0.65 to 1.1 for eight in ten. About a quarter of those were measured as diffusivities, which we multiplied by our own heat capacities. For 19 oxide and nitride films the median was 0.8 too, but that range was 0.5 to 1.6, and it predicted the changes between one laboratory's films no better than assuming none. In–Zn and In–Ga–Zn oxides read 0.45 to 0.75, and no oxide of Hf or Zr could be checked. Other temperatures are nearly unchecked, and the cold values can be much lower still, as Si₃N₄'s was at 100 K.", "numerical_tests": "In tests on three to fourteen oxide cells each, other k-points, a higher cutoff or HSE06 moved the value at 300 K by under 2%. Twice the atoms moved Al₂O₃'s by 2%, and SiO₂'s by −1 ± 8%. VASP's force constants, with our own sum, agreed within 3% in two cells.", "cautions": ["Some of these results are doubtful; see the notes after them."], "at_300_k_w_per_m_k": 0.685, "its_standard_error_over_the_cells": 0.02, "by_cell_at_300_k_w_per_m_k": {"1": 0.697, "2": 0.643, "3": 0.727, "4": 0.71, "5": 0.696, "6": 0.637}, "thermal_diffusivity_at_300_k_mm2_per_s": 0.374, "by_temperature_w_per_m_k": {"100 K": 0.369, "150 K": 0.49, "200 K": 0.575, "250 K": 0.637, "300 K": 0.685, "400 K": 0.752, "500 K": 0.795, "600 K": 0.823}, "notes_on_the_results": {"cautions": ["In cell 6, some interpolated modes away from Γ are imaginary, and are left out."]}}, "minimum_thermal_conductivity": {"method": "Cahill and Pohl's formula, for comparison, with the speeds of sound from Voigt's averages of VASP's r²SCAN+rVV10 elastic constants. For those a learned potential proposed how the ions follow a strain.", "known_error": "For about 75 oxides and nitrides, the value at 300 K was a median 1.0 times the measured one, and 0.7 to 1.6 for eight in ten. Such cells' Young's moduli average about a fifth under the measured ones, so the speeds are probably a tenth low.", "longitudinal_and_transverse_speeds_km_per_s": [4.88, 2.76], "at_300_k_w_per_m_k": 0.88, "at_high_temperature_w_per_m_k": 0.97}, "thermodynamics": {"method": "Our harmonic sums over the same r²SCAN+rVV10 modes of our DFT code, at constant volume.", "known_error": "They weren't checked against measurements. They leave out anharmonicity, expansion, the glass transition and the configurational entropy.", "heat_capacity_j_per_g_k": {"100 K": 0.224, "150 K": 0.331, "200 K": 0.417, "250 K": 0.488, "300 K": 0.546, "400 K": 0.633, "500 K": 0.692, "600 K": 0.731}, "vibrational_entropy_at_300_k_j_per_k_and_mole_of_atoms": 16.9, "zero_point_energy_mev_per_atom": 93.3}, "vibrations": {"method": "Our sums over the same harmonic r²SCAN+rVV10 modes and Allen–Feldman diffusivities of our DFT code, with the cells pooled. A participation ratio is 1 where all atoms share a mode's energy equally.", "known_error": "They weren't checked against measurements. In four cells of various glasses, VASP's wavenumbers agreed within about 5 cm⁻¹ (root mean square). So small a cell describes the lowest band poorly, and overstates a localised mode's participation ratio.", "columns": ["per cent of the modes", "their mean diffusivity in mm²/s", "per cent of the conductivity at 300 K", "their mean participation ratio at Γ", "per cent of the infrared intensity at Γ, by the Born charges of every cell"], "by_wavenumber_per_cm": {"0 to 100": [8.9, 0.677, 25.0, 0.25, 0.7], "100 to 200": [14.6, 0.461, 27.0, 0.39, 3.1], "200 to 300": [12.7, 0.333, 15.7, 0.43, 4.1], "300 to 400": [12.1, 0.325, 13.0, 0.43, 5.7], "400 to 500": [12.0, 0.302, 10.5, 0.44, 9.9], "500 to 600": [5.5, 0.181, 2.5, 0.34, 3.1], "600 to 700": [4.3, 0.176, 1.5, 0.3, 2.9], "700 to 800": [5.6, 0.202, 1.8, 0.27, 4.4], "800 to 900": [3.8, 0.097, 0.5, 0.15, 6.6], "900 to 1000": [6.5, 0.125, 0.7, 0.13, 23.4], "1000 to 1100": [8.7, 0.217, 1.3, 0.22, 24.6], "1100 to 1200": [4.5, 0.261, 0.6, 0.13, 9.6], "1200 to 1300": [0.9, 0.137, 0.0, 0.04, 2.0]}}, "dielectric_response": {"method": "Perturbation theory in r²SCAN+rVV10 by our DFT code, on a shifted 2×2×2 mesh, with the ions' part from the harmonic modes at Γ. One soft mode can dominate that part in a cell, so these are medians over every cell.", "known_error": "These weren't themselves checked against measurements. In 356 oxide cells both constants were a median 2% above those of a method in VASP, whose static constant erred by about 25% against measured oxides. That one was 1.6 to 1.8 times too high for five of nine films with much La or Zr, and only 0.4 to 0.6 of the four highest measured constants, those of Nb₂O₅, SrTa₂O₆, LaLuO₃ and a bismuth borate.", "electronic_dielectric_constant": 2.65, "static_dielectric_constant": 7.62, "mean_born_charges_e": {"La": 3.86, "O": -1.81, "Si": 3.26}}, "run_times": ["r²SCAN+rVV10 relaxation, perturbation theory with a field and Allen–Feldman sums in our DFT code, 6 runs (98 atoms): 426 to 490 s each on 16 vCPUs (AMD EPYC)."]}